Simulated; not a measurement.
{"formula": "IrAgZn2", "space_group": "P4/mmm", "property": "electric field gradients and quadrupole couplings", "method": {"name": "r²SCAN", "program": "dft", "known_error": "These runs use's own PAW data, which differ from the ground state's."}, "notes": ["The gradients are for atoms at rest. Vzz is the tensor's principal value of largest size. A coupling is the size of eQVzz/h, for the isotope's tabulated quadrupole moment Q (Stone, IAEA, INDC(NDS)-0833, 2021).", "Spin–orbit coupling is left out, which can move the gradients at and beside Ir. In our tests it moved some heavy elements' by next to nothing, and Bi's in Bi₂Se₃ by over half."], "caution": "Some of these results are doubtful; see the notes after them.", "values": {"sites": {"Ir": {"Vzz_1e21_V_per_m2": -13.7, "asymmetry": 0.0, "Vzz_axis": "along c", "isotope": "191Ir", "quadrupole_coupling_size_MHz": 271, "highest_NQR_line_MHz": 135}, "Ag": {"Vzz_1e21_V_per_m2": 9.17, "asymmetry": 0.0}, "Zn": {"Vzz_1e21_V_per_m2": 6.52, "asymmetry": 0.73, "isotope": "67Zn", "quadrupole_coupling_size_MHz": 19.2, "highest_NQR_line_MHz": 5.32}}}, "structure": {"cell": {"a": 4.34, "c": 3.031}, "sites": [["Ir", "1a", 0, 0, 0], ["Ag", "1c", 0.5, 0.5, 0], ["Zn", "2e", 0, 0.5, 0.5]], "relaxed_in": "r²SCAN", "starting_structure": "a calculated one from the Alexandria database"}, "ground_state": {"method": "r²SCAN", "program": "dft", "energy_above_hull_meV_per_atom": 56, "magnetic_order": "none"}, "notes_on_the_results": {"notes": ["By Löwdin's projections in the DFT code, Ir's d orbitals hold 8.55 electrons, and dxy + dx²−y² − (dxz + dyz)/2 − dz² is +0.08, with z along the axis of Vzz. These counts move charge from anions to cations, so they compare only between sites with like neighbours, and to about 0.03 electron. A positive imbalance makes Vzz more positive, but uneven p orbitals, which aren't counted, often outweigh it.", "The gradient at Ir is less sure than the known error says.", "At Ag and Zn, a coarser mesh of k-points may change the gradient by up to a quarter, or by 0.04 × 10²¹ V/m² where it is small."]}, "run_times": {"this_property": ["r²SCAN single point with electric field gradients (4 atoms, 16,848 k-points): 78 s on 4 vCPUs (Intel Xeon).", "r²SCAN single point with electric field gradients on a coarser k-mesh as a check (4 atoms, 6,800 k-points): 13 s on 4 vCPUs (Intel Xeon).", "r²SCAN single point (4 atoms, 3,630 k-points): 20 s on 4 vCPUs (Intel Xeon).", "Together these used 7.4 vCPU-minutes."]}}